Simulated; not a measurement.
{"formula": "Tl3NdSm2S6", "space_group": "C2/m", "property": "effective masses", "method": {"name": "r²SCAN+rVV10 without spin–orbit coupling or phonons, as the bare bands' conductivity masses, averaged over each edge's carriers at 300 K", "program": "Our DFT code and BoltzTraP2 26.3.1", "known_error": "We have no test with 4f electrons in the core, and in our tests against HSE06 with spin–orbit coupling, r²SCAN's mean masses were 8% off for the electrons of 12 semiconductors and 13% off for the holes of nine, which were mostly too light."}, "notes": ["A carrier's mass is the harmonic mean over directions.", "The distance to the next band is the least at one k-point, among the states within 0.1 eV of the edge.", "Real 4f levels, which are left out, can lie within the gap, and then take the place of a band edge.", "Coordinates of k are in the reciprocal axes of the conventional cell.", "The remaining notes are on the crystal's structure and ground state.", "Nd and Sm are calculated as trivalent, with their 4f electrons held in the core, so those moments and levels are left out. Their PAW files are pslibrary's, regenerated with an added f projector that was set by agreement with VASP.", "Sm's empty 4f level may really lie below the conduction band, and narrow the gap.", "The gap in r²SCAN+rVV10 is typically 20 to 30% too narrow, by our tests.", "The ground state's values with spin–orbit coupling are our DFT code's without it, plus the changes that VASP finds in r²SCAN, since our DFT code can't add it with our PAW files that hold 4f electrons in the core."], "values": {"electron_mass_mₑ": 0.87, "electron_masses_by_direction_mₑ": {"along b": 0.6, "along a": 0.61, "normal to the ab plane": 7.9}, "electron_density_of_states_mass_mₑ": 3.2, "effective_density_of_conduction_states_at_300_K_per_cm3": 1.4e+20, "conduction_bottom_at": "zone-boundary point k = (0.5, 0.5, −0.5)", "distance_to_the_next_conduction_band_eV": 0.23, "hole_mass_mₑ": 0.36, "hole_masses_by_direction_mₑ": {"normal to the ab plane": 0.22, "along b": 0.52, "along a": 0.52}, "hole_density_of_states_mass_mₑ": 0.38, "effective_density_of_valence_states_at_300_K_per_cm3": 5.8e+18, "valence_top_at": "zone-boundary point k = (0, 0, 0.5)", "distance_to_the_next_valence_band_eV": 1.07}, "structure": {"cell": {"a": 7.106, "b": 12.309, "c": 7.805, "beta": 107.66}, "sites": [["Tl", "2a", 0, 0, 0], ["Tl", "4g", 0, 0.3339, 0], ["Nd", "2d", 0, 0.5, 0.5], ["Sm", "4h", 0, 0.1668, 0.5], ["S", "4i", 0.2314, 0, 0.7048], ["S", "8j", 0.2372, 0.3315, 0.7059]], "relaxed_in": "r²SCAN+rVV10", "starting_structure": "a calculated one from the Alexandria database"}, "ground_state": {"method": "r²SCAN+rVV10", "program": "our DFT code", "energy_above_hull_meV_per_atom": 0, "magnetic_order_without_4f_moments": "none"}, "run_times": {"this_property": ["Our DFT code, r²SCAN+rVV10 single point with band energies, 6 runs (12 atoms, 30 k-points): from 8 s (bands at 55 k-points) to 29 s (bands at 320 k-points) on 16 vCPUs (Intel Xeon), summing to 1.9 min.", "BoltzTraP2, band interpolation and Boltzmann transport (12 atoms, 4 bands, 715 irreducible k-points): 24 s on 4 vCPUs (AMD EPYC).", "Together these used 32 vCPU-minutes."]}}